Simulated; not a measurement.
{"formula": "MoPd12Al3", "space_group": "P4/mmm", "property": "electric field gradients and quadrupole couplings", "method": {"name": "r²SCAN", "program": "our DFT code", "known_error": "In our tests on 74 crystals, none a known magnet or with a U, 83 quadrupole couplings lay typically 10% from the measured ones, but small ones can be far off, and in four salts with nearly degenerate d orbitals Fe's Mössbauer splittings were mostly 1.6 to 3 times too large."}, "notes": ["The gradients are for atoms at rest. Vzz is the tensor's principal value of largest size. A coupling is the size of eQVzz/h, for the isotope's tabulated quadrupole moment Q (Stone, IAEA, INDC(NDS)-0833, 2021). A site's number counts its element's sites in the structure's order.", "The gradients are those of the magnetic state, whose order, uneven filling of the orbitals or slight distortion can give a site a gradient or an asymmetry that the structure's symmetry forbids. Where it makes a site's atoms differ, the largest is given. An NQR line leaves out the hyperfine field of that order, which would split it."], "caution": "Some of these results are doubtful; see the notes after them.", "structure": {"cell": {"a": 3.877, "c": 15.552}, "sites": [["Mo", "1a", 0, 0, 0], ["Pd", "1c", 0.5, 0.5, 0], ["Pd", "1d", 0.5, 0.5, 0.5], ["Pd", "2h", 0.5, 0.5, 0.2489], ["Pd", "4i", 0, 0.5, 0.1234], ["Pd", "4i", 0, 0.5, 0.3754], ["Al", "1b", 0, 0, 0.5], ["Al", "2g", 0, 0, 0.2589]], "relaxed_in": "r²SCAN", "starting_structure": "a calculated one from the Alexandria database"}, "values": {"sites": {"Mo": {"Vzz_1e21_V_per_m2": 1.3, "asymmetry": 0.0, "isotope": "95Mo", "quadrupole_coupling_size_MHz": 0.692, "highest_NQR_line_MHz": 0.207}, "Pd1": {"Vzz_1e21_V_per_m2": -7.9, "asymmetry": 0.0, "isotope": "105Pd", "quadrupole_coupling_size_MHz": 126, "highest_NQR_line_MHz": 37.8}, "Pd2": {"Vzz_1e21_V_per_m2": -5.8, "asymmetry": 0.0, "isotope": "105Pd", "quadrupole_coupling_size_MHz": 92.5, "highest_NQR_line_MHz": 27.7}, "Pd3": {"Vzz_1e21_V_per_m2": -6.51, "asymmetry": 0.0, "isotope": "105Pd", "quadrupole_coupling_size_MHz": 104, "highest_NQR_line_MHz": 31.2}, "Pd4": {"Vzz_1e21_V_per_m2": -7.31, "asymmetry": 0.07, "isotope": "105Pd", "quadrupole_coupling_size_MHz": 117, "highest_NQR_line_MHz": 35.0}, "Pd5": {"Vzz_1e21_V_per_m2": -6.22, "asymmetry": 0.11, "isotope": "105Pd", "quadrupole_coupling_size_MHz": 99.3, "highest_NQR_line_MHz": 29.7}, "Al1": {"Vzz_1e21_V_per_m2": 0.07, "asymmetry": 0.0, "Vzz_axis": "along c", "isotope": "27Al", "quadrupole_coupling_size_MHz": 0.235, "highest_NQR_line_MHz": 0.07}, "Al2": {"Vzz_1e21_V_per_m2": 0.09, "asymmetry": 0.0, "Vzz_axis": "along c", "isotope": "27Al", "quadrupole_coupling_size_MHz": 0.305, "highest_NQR_line_MHz": 0.092}}}, "ground_state": {"method": "r²SCAN", "program": "our DFT code", "energy_above_hull_meV_per_atom": 34, "magnetic_order": "ferromagnetic", "kind_of_order_is_decided_in_this_method": false}, "notes_on_the_results": {"notes": ["At Al1, a coarser mesh of k-points changes the gradient by 14%.", "At Al2, a coarser mesh of k-points changes the gradient by 10%.", "By Löwdin's projections, Al1's p orbital along the axis of Vzz holds 0.67 electrons, and the two across it 0.67 each on average; Al2's p orbital along the axis of Vzz holds 0.70 electrons, and the two across it 0.68 each on average. These counts move charge from anions to cations, so they compare only between sites with like neighbours, and to about 0.03 electron. In our tests an imbalance of under 0.2 electron followed the gradient poorly.", "The gradient at Pd1, Pd2, Pd3, Pd4 and Pd5 is what is left of large parts that cancel. In our repeats of gradients over 0.3 × 10²¹ V/m² that passed our other checks, our DFT code's and VASP's sizes differed by over a quarter at 3 of 36 sites of Pd and 12 of 55 of Pt.", "At Mo, Pd1, Pd2, Pd3, Pd4 and Pd5, a coarser mesh of k-points may change the gradient by up to a quarter, or by 0.04 × 10²¹ V/m² where it is small.", "The remaining notes are on the crystal's structure and ground state.", "The magnetic order is undecided, since the lowest states are too close to rank with confidence. DFT often gives a metal weak moments that the real one lacks, so this one's may not be real."]}, "run_times": {"this_property": ["Our DFT code, r²SCAN single point with electric field gradients, 2 runs (16 atoms, spin-polarised): 34 s (392 k-points) and 40 s (768 k-points) on 16 vCPUs (AMD EPYC).", "Our DFT code, r²SCAN single point (16 atoms, 1,152 k-points, spin-polarised): 4.5 min on 16 vCPUs (Intel Xeon).", "Together these used 92 vCPU-minutes."]}}